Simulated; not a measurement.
{"formula": "NdCd", "space_group": "Pm-3m", "property": "plasma frequency and Fermi velocity", "method": {"name": "r²SCAN", "program": "Our DFT code and BoltzTraP2 26.3.1", "known_error": "In our tests on 28 metals, its plasma frequencies missed the measured ones by 13% in the median and were mostly too high, most of all in the magnets Fe and FeSn, at 1.7 and 2.6 times the measured."}, "notes": ["BoltzTraP2 interpolated the bands from 140 irreducible k-points. The sums over the Fermi surface are at 300 K, without spin–orbit coupling. The plasma frequency is Drude's, unscreened. All electrons are taken to have one mean free path λ, which isn't calculated. Correlations that make electrons heavier are left out.", "These are the figures of the magnetic order that is given, and can change much with that order.", "The remaining notes are on the crystal's structure and ground state.", "Nd is calculated as trivalent, with its 4f electrons held in the core, so their moment and levels are left out. Its PAW file is pslibrary's, regenerated with an added f projector that was set by agreement with VASP."], "caution": "The crystal's structure or ground state is in some doubt; see the notes after the results.", "values": {"plasma_frequency_eV": 4.02, "rms_fermi_velocity_1e5_m_per_s": 4.34, "resistivity_times_mean_free_path_1e-16_ohm_m2": 14.6, "spin_polarisation_of_current_percent": -25}, "structure": {"cell": {"a": 3.841}, "sites": [["Nd", "1a", 0, 0, 0], ["Cd", "1b", 0.5, 0.5, 0.5]], "relaxed_in": "r²SCAN", "starting_structure": "a calculated one from the Materials Project"}, "ground_state": {"method": "r²SCAN", "program": "our DFT code", "energy_above_hull_meV_per_atom": 0, "magnetic_order_without_4f_moments": "ferromagnetic"}, "notes_on_the_results": {"notes": ["The mean plasma frequency is 2.46 eV for the majority spin and 3.17 eV for the minority spin, which add in squares. In these sums the two spins have 0.63 and 0.30 states per eV and atom, with root-mean-square velocities of 3.23 and 6.05 × 10⁵ m/s. With one relaxation time, the current's spin polarisation is 25%, in favour of the minority spin.", "The remaining notes are on the crystal's structure and ground state.", "An estimate puts this formula's other structure higher. It rests on a stored DFT result in VASP's r²SCAN, shifted by a fit to the scale of our DFT code's r²SCAN. Only the shift depends on a structure that a learned potential relaxed.", "DFT often gives a metal weak moments, outside its 4f shells, that the real one lacks, so this one's may not be real."]}, "run_times": {"this_property": ["Our DFT code, r²SCAN single point with band energies, 3 runs (2 atoms, 3,456 k-points, spin-polarised): from 11 s (bands at 60 k-points) to 16 s (bands at 320 k-points) on 4 vCPUs (AMD EPYC), summing to 41 s.", "BoltzTraP2, band interpolation and Boltzmann transport, 2 runs (2 atoms, 6 bands): 10 s (140 irreducible k-points) and 11 s (60 irreducible k-points) on 4 vCPUs (AMD EPYC).", "Together these used 4.1 vCPU-minutes."]}}